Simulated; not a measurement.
{"formula": "SrMgP2O7", "space_group": "P2_1/c", "property": "Bader charges", "method": {"name": "r²SCAN, with Bader's analysis of the density", "program": "our DFT code", "known_error": "In our tests on over 100 crystals, our DFT code's and VASP's mean charges of an element differed by 0.01 e in the median, and by about 0.3 e at most, in perchlorates, where our DFT code's match a calculation with all the electrons."}, "notes": ["A Bader charge is not an oxidation state: in a salt it's usually smaller, and in an alloy it also counts how the atoms share the space.", "Our own script averages the atoms' charges, and gives any maximum of the density on a bond between two like atoms of a non-metal or metalloid to those atoms.", "The remaining notes are on the crystal's structure and ground state.", "The gap in r²SCAN is typically 20 to 30% too narrow, by our tests."], "values": {"mean_charges_e": {"Sr": 1.71, "Mg": 1.78, "P": 3.88, "O": -1.61}, "mean_basin_volumes_Å3": {"Sr": 16.9, "Mg": 5.0, "P": 2.7, "O": 16.0}}, "structure": {"cell": {"a": 5.312, "b": 8.291, "c": 13.748, "beta": 112.15}, "sites": [["Sr", "4e", 0.0077, 0.1609, 0.2213], ["Mg", "4e", 0.2854, 0.6493, 0.6089], ["P", "4e", 0.3355, 0.2, 0.02], ["P", "4e", 0.4218, 0.0352, 0.6672], ["O", "4e", 0.1081, 0.1892, 0.9123], ["O", "4e", 0.203, 0.0635, 0.7109], ["O", "4e", 0.2748, 0.0966, 0.1007], ["O", "4e", 0.312, 0.6165, 0.7642], ["O", "4e", 0.3239, 0.1143, 0.5526], ["O", "4e", 0.3797, 0.668, 0.4773], ["O", "4e", 0.4734, 0.6409, 0.1534]], "relaxed_in": "r²SCAN", "starting_structure": "a measured one from the Crystallography Open Database"}, "ground_state": {"method": "r²SCAN", "program": "our DFT code", "energy_above_hull_meV_per_atom": 0, "magnetic_order": "none"}, "run_times": {"this_property": ["Our DFT code, r²SCAN single point with Bader charges (44 atoms, 72 k-points): 21 s on 16 vCPUs (AMD EPYC)."]}}